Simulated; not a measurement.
{"formula": "SrPbI4", "space_group": "P2/m", "property": "band gap", "method": {"name": "HSE06, without phonons or spin–orbit coupling, but for the values that name the coupling", "program": "dft", "known_error": "In our tests on ten halides of Tl or Pb, HSE06 without spin–orbit coupling missed the measured gap by 0.3 eV on average, either way."}, "notes": ["The change that spin–orbit coupling makes to the gap is from HSE06 made self-consistent with it.", "In our tests on five halides of Tl or Pb, HSE06's gap with the coupling was 0.4 to 1.0 eV narrower than the measured one.", "Coordinates of k are in the reciprocal axes of the conventional cell."], "values": {"band_gap_eV": 3.57, "gap_type": "indirect", "valence_top_at": "zone-boundary point k = (0.5, 0.5, 0)", "conduction_bottom_at": "Γ", "least_direct_gap_eV": 3.73, "least_direct_gap_at": "zone-boundary point k = (0, 0, 0.5)", "band_gap_with_spin_orbit_eV": 2.91, "least_direct_gap_with_spin_orbit_eV": 2.96}, "structure": {"cell": {"a": 6.992, "b": 4.652, "c": 8.087, "beta": 90.17}, "sites": [["Sr", "1a", 0, 0, 0], ["Pb", "1f", 0, 0.5, 0.5], ["I", "2m", 0.2616, 0, 0.3365], ["I", "2n", 0.2636, 0.5, 0.8302]], "relaxed_in": "r²SCAN+rVV10", "starting_structure": "a calculated one from the Alexandria database"}, "ground_state": {"method": "r²SCAN+rVV10", "program": "dft", "energy_above_hull_meV_per_atom": 7, "band_gap_eV": 3.18, "band_gap_with_spin_orbit_eV": 2.53, "magnetic_order": "none"}, "run_times": {"this_property": ["HSE06 single point with band energies, 2 runs (6 atoms): 6 s (18 k-points, bands at 3 k-points) and 18 s (24 k-points, bands at 5 k-points) on 16 vCPUs (AMD EPYC).", "HSE06+SOC single point with band energies (6 atoms, 18 k-points, bands at 3 k-points): 34 s on 16 vCPUs (AMD EPYC).", "Together these used 15 vCPU-minutes."]}}